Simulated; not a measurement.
{"formula": "CoFeO(BO3)", "space_group": "Pnma", "property": "electric field gradients and quadrupole couplings", "method": {"name": "r²SCAN+U (U = 2.3 eV on Co and 2.5 eV on Fe)", "program": "dft", "known_error": "In our tests on 74 crystals, none a known magnet or with a U, 83 quadrupole couplings lay typically 10% from the measured ones, but small ones can be far off, and in four salts with nearly degenerate d orbitals Fe's Mössbauer splittings were mostly 1.6 to 3 times too large."}, "notes": ["The gradients are for atoms at rest. Vzz is the tensor's principal value of largest size. A coupling is the size of eQVzz/h, for the isotope's tabulated quadrupole moment Q (Stone, IAEA, INDC(NDS)-0833, 2021). A site's number counts its element's sites in the structure's order.", "The gradients are those of the magnetic state, whose order, uneven filling of the orbitals or slight distortion can give a site a gradient or an asymmetry that the structure's symmetry forbids. Where it makes a site's atoms differ, the largest is given. An NQR line leaves out the hyperfine field of that order, which would split it.", "The remaining notes are on the crystal's structure and ground state.", "In our tests on oxides, the gap in r²SCAN with a U missed measured ones by 0.5 eV on average, and was about as often too wide as too narrow.", "r²SCAN+U can choose the wrong magnetic order, or give one to a crystal that really has none."], "caution": "The crystal's structure or ground state is in some doubt; see the notes after the results.", "structure": {"cell": {"a": 9.334, "b": 3.114, "c": 9.394}, "sites": [["Co", "4c", 0.1015, 0.25, 0.1855], ["Fe", "4c", 0.1174, 0.25, 0.5679], ["B", "4c", 0.1682, 0.25, 0.8708], ["O", "4c", 0.0077, 0.25, 0.3837], ["O", "4c", 0.0243, 0.25, 0.8703], ["O", "4c", 0.2426, 0.25, 1.0001], ["O", "4c", 0.2447, 0.25, 0.7436]], "relaxed_in": "r²SCAN+U (U = 2.3 eV on Co and 2.5 eV on Fe)", "starting_structure": "a calculated one from the Alexandria database"}, "values": {"sites": {"Co": {"Vzz_1e21_V_per_m2": 9.76, "asymmetry": 0.24, "isotope": "59Co", "quadrupole_coupling_size_MHz": 99.1, "highest_NQR_line_MHz": 21.1}, "Fe": {"Vzz_1e21_V_per_m2": 4.76, "asymmetry": 0.35}, "B": {"Vzz_1e21_V_per_m2": 2.77, "asymmetry": 0.27, "Vzz_axis": "along b", "isotope": "11B", "quadrupole_coupling_size_MHz": 2.72, "highest_NQR_line_MHz": 1.38}, "O1": {"Vzz_1e21_V_per_m2": 0.79, "asymmetry": 0.23, "isotope": "17O", "quadrupole_coupling_size_MHz": 0.489, "highest_NQR_line_MHz": 0.145}, "O2": {"Vzz_1e21_V_per_m2": -9.29, "asymmetry": 0.28, "isotope": "17O", "quadrupole_coupling_size_MHz": 5.75, "highest_NQR_line_MHz": 1.7}, "O3": {"Vzz_1e21_V_per_m2": -5.66, "asymmetry": 0.7, "isotope": "17O", "quadrupole_coupling_size_MHz": 3.5, "highest_NQR_line_MHz": 0.974}, "O4": {"Vzz_1e21_V_per_m2": 4.7, "asymmetry": 0.7, "isotope": "17O", "quadrupole_coupling_size_MHz": 2.91, "highest_NQR_line_MHz": 0.809}}}, "ground_state": {"method": "r²SCAN+U", "program": "dft", "energy_above_hull_meV_per_atom": 25, "magnetic_order": "ferrimagnetic"}, "notes_on_the_results": {"notes": ["By Löwdin's projections, B's p orbital along the axis of Vzz holds 0.53 electrons, and the two across it 0.64 each on average. These counts move charge from anions to cations, so they compare only between sites with like neighbours, and to about 0.03 electron. In our tests an imbalance of under 0.2 electron followed the gradient poorly.", "The remaining notes are on the crystal's structure and ground state.", "In rougher runs, whose k-points may differ, another magnetic order lies only 1.4 meV per Co or Fe atom above the one that is given, and has a gap in r²SCAN+U that is about 0.4 eV wider.", "The electrons with a U may settle in several states, and this is the lowest that a search found in this cell."]}, "run_times": {"this_property": ["r²SCAN+U single point with electric field gradients (28 atoms, 144 k-points, spin-polarised): 39 s on 16 vCPUs (AMD EPYC).", "r²SCAN+U single point (28 atoms, 144 k-points, spin-polarised): 56 s on 16 vCPUs (AMD EPYC).", "Together these used 25 vCPU-minutes."]}}